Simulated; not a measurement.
{"formula": "Yb2CdS4", "space_group": "Fd-3m", "property": "a calculation that gave no result", "of": "relaxed structure and ground state", "method": {"name": "MS2", "program": "VASP 6.6.1", "in_general": "The crystal is relaxed with density functional theory in VASP, a plane-wave PAW code, using MS2, a meta-GGA functional, with spin. DFT starts from a learned potential's guess (PET-MAD or PET-OMat) where that lies near the starting structure, and from the starting structure too where the guess goes far. A few collinear magnetic orders are tried wherever a moment survives, and the relaxation keeps the starting symmetry unless such an order lowers it. All this is at 0 K, for perfectly ordered crystals, without zero-point energy, spin–orbit coupling, a Hubbard U or long-range dispersion forces. VASP gives the energies, forces and stresses, and our own optimiser moves the atoms and the cell, with the stress corrected for the finite cutoff. In our tests, runs on one structure settled in states up to 0.17 eV per atom apart, and volumes were up to 8% too small."}, "notes": ["Its times may leave out other runs that it had begun."], "structure": {"relaxed_in": null, "starting_structure": "a calculated one from the Materials Project", "before_relaxation": {"space_group": "Fd-3m", "origin_choice": 2, "cell": {"a": 11.348}, "sites": [["Yb", "16c", 0, 0, 0], ["Cd", "8b", 0.375, 0.375, 0.375], ["S", "32e", 0.2451, 0.2451, 0.2451]]}}, "notes_on_the_results": {"notes": ["It was stopped before it finished."]}, "run_times": {"this_calculation": ["VASP, MS2 single point, 11 runs (14 atoms, light settings): from 14 min (4×4×4 k-mesh) to 4.1 h (4×4×4 k-mesh, spin-polarised) on 4 vCPUs, summing to 27 h.", "VASP, MS2 single point, 4 runs (spin-polarised): from 63 min (14 atoms, 5×5×5 k-mesh) to 5.6 h (28 atoms, 32 k-points, light settings) on 16 vCPUs, summing to 13 h.", "The learned potential PET-OMat, finite-difference Hessian to precondition DFT's relaxation, 5 runs: from 6 s to 15 s (both of those: 14 atoms) on 4 vCPUs, summing to 56 s.", "VASP, MS2 relaxation, 4 runs (14 atoms, spin-polarised): from 85 min (5×5×5 k-mesh, 3 steps) to 4.3 h (75 k-points, 5 steps) on 16 vCPUs, summing to 12 h.", "VASP, MS2 single point, unfinished (14 atoms, 4×4×4 k-mesh, spin-polarised, light settings): 6.0 h on 4 vCPUs (AMD EPYC).", "VASP, MS2 single point, unfinished (28 atoms, 64 k-points, spin-polarised): 6.0 h on 16 vCPUs (AMD EPYC).", "VASP, MS2 single point, with its SCF unconverged, 2 runs (14 atoms, 3×3×3 k-mesh, spin-polarised, light settings): 3.4 to 4.8 h each on 4 vCPUs (AMD EPYC).", "VASP, check of an input that wasn't run, unfinished: 2 s on 4 vCPUs (AMD EPYC).", "VASP, MS2 relaxation, unfinished (28 atoms, 36 k-points, spin-polarised): 6.0 h on 16 vCPUs (AMD EPYC).", "Together these used 759 vCPU-hours."]}}